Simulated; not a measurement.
{"formula": "EuAu2Si2", "space_group": "I4/mmm", "property": "surface energy and work function", "of": {"face": "(0 0 1)", "terminations": ["2 Au, with Si at 1.37 Å beneath it as cut", "Si, with Eu at 1.16 Å beneath it as cut"]}, "method": {"name": "r²SCAN on a slab", "program": "dft", "known_error": "In our r²SCAN tests on four faces of Fe and Ni, work functions were 0.25 to 1.0 eV too low, and Fe's mean surface energy matched measurement; other magnets' are untested."}, "notes": ["The slab was started in the crystal's magnetic order, and no other was tried at the face.", "The surface stress is rough: in our test on one face of a metal, it went from 0.8 to 1.9 N/m with the mesh and the thickness.", "The moments are sizes, for each element's outermost atoms, however deep those lie. Each is within a sphere whose radius is about 0.4 of its atom's shortest bond, so a change in that bond at the face changes the value by that alone.", "The cut breaks 21.1 Au–Si (2.57 Å) and 21.1 Eu–Au (3.34 Å) bonds per nm², for the two new faces together.", "The slab's two sides differ, so its energy and stress are their means, and any pair of numbers is in the order of the terminations.", "The slab is bare and stoichiometric. A learned potential (PET-OMat) chose its cut and starting positions, from which r²SCAN relaxed it, with its middle held. A reconstruction may have been missed, and no other thickness was tried.", "The values leave out spin–orbit coupling.", "The remaining notes are on the crystal's structure and ground state.", "r²SCAN puts Eu's filled 4f levels too high, which narrows the gap of a compound of divalent Eu or closes it, and its volume can be 5% too small.", "r²SCAN can choose the wrong magnetic order in a metal."], "structure": {"cell": {"a": 4.353, "c": 10.139}, "sites": [["Eu", "2a", 0, 0, 0], ["Au", "4d", 0, 0.5, 0.25], ["Si", "4e", 0, 0, 0.385]], "relaxed_in": "r²SCAN", "starting_structure": "a measured one from the Crystallography Open Database", "slab": {"atoms": 30, "thickness_A": 15.2, "surface_cell": {"a": 4.35, "b": 8.71, "gamma": 90.0}}}, "values": {"mean_surface_energy_J_per_m2": 1.32, "work_function_eV": [4.2, 4.78], "mean_tensile_surface_stress_averaged_over_directions_N_per_m": -0.2, "outer_atoms_move_out_from_slab_middle_A": [{"Au": -0.26}, {"Si": -0.08}], "moment_within_spheres_of_topmost_atoms_μB": [{"Eu": 6.76}, {"Eu": 6.76}], "their_moment_within_spheres_in_the_crystal_μB": [{"Eu": 6.76}, {"Eu": 6.76}]}, "ground_state": {"method": "r²SCAN", "program": "dft", "energy_above_hull_meV_per_atom": 0, "magnetic_order": "antiferromagnetic"}, "notes_on_the_results": {"notes": ["Another cut of this face gives 1.27 J/m².", "Another cut of this face gives 1.42 J/m².", "The remaining notes are on the crystal's structure and ground state.", "Spin–orbit coupling takes the ground state's density of states at the Fermi level from 0.47 to 0.58 per eV per atom."]}, "run_times": {"this_property": ["The learned potential PET-OMat, first guess at the structure, which DFT may not use (10 atoms): 7 s on 4 vCPUs (AMD EPYC).", "The learned potential PET-OMat, screening and relaxations of candidate slabs, 3 runs (at most 96 atoms): from 39 s (1 face) to 3.0 min (12 faces) on 16 vCPUs (AMD EPYC), summing to 4.5 min.", "r²SCAN relaxation in a fixed cell, 6 runs (spin-polarised, cell with vacuum): from 55 s (30 atoms, 45 k-points, 4 steps) to 3.0 min (30 atoms, 45 k-points, 5 steps) on 16 vCPUs (AMD EPYC), summing to 12 min.", "r²SCAN single point, 10 runs (spin-polarised): from 38 s (10 atoms, 1,183 k-points) to 2.6 min (30 atoms, 91 k-points, cell with vacuum) on 16 vCPUs (AMD EPYC), summing to 18 min.", "Together these used 9.3 vCPU-hours.", "These runs were for 6 cuts of its faces together."]}}